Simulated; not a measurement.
{"formula": "RbTlY2S4", "space_group": "P-6m2", "property": "refractive index and optical absorption", "method": {"name": "r²SCAN+rVV10 by independent particles, moved to HSE06's gap, without excitons, local fields, phonons or spin–orbit coupling", "program": "dft", "known_error": "In our tests on 54 crystals with direct gaps over 1.2 eV, it missed the refractive index measured below the gap by 3% on average, while Abbe numbers were about a quarter too high, and absorption near the edge was often only half the measured."}, "notes": ["If p, d or f levels of Tl form a band edge, spin–orbit coupling mixes them, which can brighten a weak or forbidden transition, though not one that parity forbids, and can shrink the spread between polarisations.", "The onsets share the error of HSE06's gap. In our tests on 56 compounds of Tl, Pb or Bi, HSE06 without spin–orbit coupling missed the measured gap by 0.5 eV on average, and was usually too wide.", "The remaining notes are on the crystal's structure and ground state.", "The gap in r²SCAN+rVV10 is typically 20 to 30% too narrow, by our tests.", "With spin–orbit coupling a gap in r²SCAN+rVV10 is usually too narrow, so it needn't be nearer the real one than the gap without."], "caution": "Some of these results are doubtful; see the notes after them.", "structure": {"cell": {"a": 4.014, "c": 15.087}, "sites": [["Rb", "1a", 0, 0, 0], ["Tl", "1d", "1/3", "2/3", 0.5], ["Y", "2i", "2/3", "1/3", 0.2535], ["S", "2g", 0, 0, 0.3518], ["S", "2h", "1/3", "2/3", 0.1547]], "relaxed_in": "r²SCAN+rVV10", "starting_structure": "a calculated one from the Open Quantum Materials Database"}, "values": {"refractive_index_at_long_wavelengths": 2.35, "electronic_permittivity": 5.5, "refractive_index_at_589_nm": 2.48, "refractive_index_at_589_nm_by_polarisation": {"across c": 2.47, "along c": 2.48}, "birefringence_at_long_wavelengths": 0.005, "birefringence_at_589_nm": 0.006, "abbe_number": 14, "onset_of_direct_absorption_at_1_per_μm_eV": 3.67, "onset_above_band_gap_eV": 0.87, "onset_of_direct_absorption_at_10_per_μm_eV": 3.91, "direct_absorption_at_589_nm_per_μm": 0, "efficiency_of_an_ideal_solar_cell_0.5_μm_thick_by_direct_absorption_percent": 0.5}, "ground_state": {"method": "r²SCAN+rVV10", "program": "dft", "energy_above_hull_meV_per_atom": 1, "magnetic_order": "none"}, "notes_on_the_results": {"notes": ["Every transition is moved up by 0.57 eV, which makes the least direct gap 3.66 eV, as in HSE06. The band gap in HSE06 is 2.79 eV, and without phonons nothing is absorbed between the two.", "The transition across r²SCAN+rVV10's least direct gap, at L, is weak: its Kane energy 2|p|²/m is 0.86 eV, as a mean over polarisations (0.00 across c and 2.6 along c). The first transition at that point whose mean Kane energy is 1 eV or more lies 0.45 eV higher.", "Some polarisation reaches 1 per μm at 3.66 eV, and at 3.77 eV all of them do, a spread of 0.11 eV. By axis, it is first reached at 3.77 eV across c and 3.66 eV along c.", "Up to 11 eV, the mean ε₂, smoothed by 0.1 eV, has peaks of 10 at 4.7 eV, 8.0 at 6.7 eV, 5.0 at 8.4 eV and 2.7 at 10.3 eV.", "Sunlight (AM1.5G) offers 3.2 mA/cm² above the band gap of 2.79 eV, of which a film 500 nm thick on a mirror, with no reflection at its front, absorbs 0.2 by direct transitions. With only the radiative loss of a perfect absorber with that gap, a film's efficiency would be 0.5%. With so indirect a gap a real film also absorbs with a phonon's help, as silicon does, and could be far more efficient.", "Spin–orbit coupling, which is left out, narrows the least direct gap by 0.08 eV, and may move the onsets by as much. A solar cell's efficiency could be far from this one."]}, "run_times": {"this_property": ["HSE06 single point with band energies (8 atoms, 72 k-points, bands at 2 k-points): 29 s on 16 vCPUs (Intel Xeon).", "r²SCAN+rVV10 single point with independent-particle optics (8 atoms, 98 k-points, 83 bands, k·p interpolation between the k-points): 69 s on 4 vCPUs (Intel Xeon).", "r²SCAN+rVV10 single point with independent-particle optics (8 atoms, 98 k-points, 1 k-point for the optics, 28 empty bands): 42 s on 4 vCPUs (Intel Xeon).", "Together these used 15 vCPU-minutes."]}}